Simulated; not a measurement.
{"formula": "Sc5S7", "space_group": "C2/m", "property": "surface energy and work function", "of": {"face": "(0 0 1)", "terminations": ["S, with Sc at 0.31 Å beneath it as cut", "S, with Sc at 0.73 Å beneath it as cut"]}, "method": {"name": "r²SCAN on a slab", "program": "dft", "known_error": "In our r²SCAN tests, work functions were 0.2 eV too low on average and up to 0.7 (37 faces of 16 crystals), and five elements' mean surface energies within 21% of measurement; compounds' are untested."}, "notes": ["The surface stress is rough: in our test on one face of a metal, it went from 0.8 to 1.9 N/m with the mesh and the thickness.", "The cut breaks 13.9 Sc–S (2.57 to 2.81 Å) bonds per nm², for the two new faces together.", "The slab's two sides differ, so its energy and stress are their means, and any pair of numbers is in the order of the terminations.", "The slab is bare and stoichiometric. A learned potential (PET-OMat) chose its cut and starting positions, from which r²SCAN relaxed it, with its middle held. A reconstruction may have been missed, and no other thickness was tried."], "values": {"mean_surface_energy_J_per_m2": 0.54, "work_function_eV": [3.74, 4.15], "mean_tensile_surface_stress_averaged_over_directions_N_per_m": -0.6, "outer_atoms_move_out_from_slab_middle_A": [{"S": 0.14}, {"S": -0.06}]}, "structure": {"cell": {"a": 12.052, "b": 3.58, "c": 11.069, "beta": 104.26}, "sites": [["Sc", "2a", 0, 0, 0], ["Sc", "4i", 0.1123, 0, 0.4224], ["Sc", "4i", 0.3003, 0, 0.1852], ["S", "2d", 0, 0.5, 0.5], ["S", "4i", 0.0401, 0, 0.7857], ["S", "4i", 0.2592, 0, 0.6453], ["S", "4i", 0.3419, 0, 0.9489]], "relaxed_in": "r²SCAN", "starting_structure": "a calculated one, made by putting other elements into a structure from the Materials Project or the Crystallography Open Database and relaxing it with the learned potential PET-OMat", "slab": {"atoms": 12, "thickness_A": 10.7, "surface_cell": {"a": 3.58, "b": 6.29, "gamma": 106.5}}}, "ground_state": {"method": "r²SCAN", "program": "dft", "energy_above_hull_meV_per_atom": 51, "magnetic_order": "none"}, "notes_on_the_results": {"notes": ["Another cut of this face gives 0.57 J/m², as the mean of its two sides."]}, "run_times": {"this_property": ["The learned potential PET-OMat, first guess at the structure, which DFT may not use (12 atoms): 12 s on 4 vCPUs (AMD EPYC).", "The learned potential PET-OMat, screening and relaxations of candidate slabs, 3 runs (at most 112 atoms): from 99 s (1 face) to 6.3 min (15 faces) on 16 vCPUs (AMD EPYC), summing to 10 min.", "r²SCAN relaxation in a fixed cell, 4 runs (cell with vacuum): from 21 s (12 atoms, 66 k-points, 4 steps) to 56 s (72 atoms, 12 k-points, 5 steps) on 16 vCPUs (AMD EPYC), summing to 2.2 min.", "r²SCAN single point, 5 runs: from 14 s (12 atoms, 144 k-points, cell with vacuum) to 55 s (72 atoms, 25 k-points, cell with vacuum) on 16 vCPUs (AMD EPYC), summing to 2.8 min.", "r²SCAN single point, 2 runs (12 atoms): 73 s (912 k-points) and 1.9 min (1,008 k-points) on 4 vCPUs (Intel Xeon 6975P-C).", "Together these used 4.3 vCPU-hours.", "These runs were for 4 cuts of its faces together."]}}